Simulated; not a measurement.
{"material": "amorphous Hf₆₂Zr₃₈ oxide", "family": "optical oxide films and glasses", "design": {"base": "Hf", "second": "Zr", "second_percent": 38, "third": null, "third_percent": 0, "fourth": null, "fourth_percent": 0}, "nominal_atomic_percent": {"Hf": 20.67, "O": 66.67, "Zr": 12.67}, "method": "One cell of this glass, which learned potentials quenched from the melt and DFT then relaxed. One cell's values scatter about the glass's. Springs kept the hot anions from pairing. So fast a quench leaves more disorder than a real glass has, and the composition may really crystallise or unmix. VASP then calculated the cells in r²SCAN+rVV10 at one k-point, without spin. A cell counts as relaxed if no force is over 0.15 eV/Å. A learned potential proposes how the ions follow a strain or a field, and directions in which it slides are pinned. That can leave one cell's modulus a fifth too high. The moduli are Voigt's averages, an upper bound. Neighbours are counted within 1.32 times the cation's usual distance to its three nearest anions, and their means are over the cations. The mean bond length averages each kind of bond's median. The formation energy is from the elements' crystals and molecules, whose runs had their own cutoff and k-meshes, with no correction. The electrons' responses are plain r²SCAN's. The spectrum is of independent electrons on a finer mesh, with the empty bands raised by HSE06's shift. Tauc's line is fitted where α is 30,000 to 200,000 per cm, and no gap is given where it ends well below the cells' lowest transitions. The index is at 633 nm, from ε∞ in a finite field, with that spectrum's dispersion.", "check_against_measurements": {"summary": "Against measurements on dense films and bulk glasses of oxides and oxynitrides, this method's mean error, and its root-mean-square error in a change, were: density 1% low and 5% (45 cases); Young's modulus 18% low and 21% (29 cases); index 1% high and 3% (34 cases); dielectric constant κ 3% low and 37% (76 cases); Tauc gap 13% low and 23% (31 cases, and 1 with no value). Over amorphous materials of all sorts, they were 1% high and 2% for 50 bond lengths, and 1% high and 13% for 53 coordination numbers. No formation energy or thermal conductivity was compared.", "properties": {"density": {"bar": "met", "least_change_taken_as_resolved": "12%"}, "Young's modulus": {"bar": "missed, with an error in a change of 21% (23% among films), against a bar of 11% and 64% for predicting no change", "least_change_taken_as_resolved": "26%"}, "refractive index": {"bar": "missed, with an error in a change of 4.1% among films, against a bar of 3.5% and 19% for predicting no change", "least_change_taken_as_resolved": "7%"}, "dielectric constant κ": {"bar": "missed, with an error in a change of 37% (45% among films), against a bar of 15% and 90% for predicting no change", "least_change_taken_as_resolved": "57%"}, "Tauc gap": {"bar": "missed, with an error in a change of 23%, against a bar of 9% and 39% for predicting no change", "least_change_taken_as_resolved": "26%"}, "mean bond length": {"bar": "missed, with an error in a change of 2.7% among films, against a bar of 2% and 22% for predicting no change", "least_change_taken_as_resolved": "4%"}, "mean coordination number": {"bar": "missed, with an error in a change of 13% (15% among films), against a bar of 10% and 69% for predicting no change", "least_change_taken_as_resolved": "17%"}}}, "known_limit": "In the comparison with measurements, five of nine films with much La or Zr had a calculated κ of 1.6 to 1.8 times the measured one, though two of LaLuO₃ had a third too little. So a rise in κ that comes from adding either may not be real.", "atoms_in_the_cell": {"Hf": 21, "O": 66, "Zr": 12}, "density_g_per_cm3": 8.122, "youngs_modulus_gpa": 153.174, "mean_coordination": 6.636, "mean_bond_length_angstrom": 2.133, "formation_energy_ev_per_atom": -3.702, "bulk_modulus_gpa": 136.649, "shear_modulus_gpa": 58.322, "failures": [], "structure_from_the_learned_potential": {"cubic_cell_side_angstrom": 10.722, "positions_angstrom": {"Hf": [[0.759, 10.177, 1.013], [3.664, 3.798, 2.82], [0.378, 2.167, 2.191], [8.93, 0.475, 3.743], [1.134, 5.944, 4.074], [4.772, 6.909, 8.112], [3.875, 8.899, 4.942], [9.034, 7.641, 2.339], [5.953, 6.465, 2.49], [9.885, 4.327, 10.282], [4.983, 4.73, 10.501], [3.948, 1.593, 0.026], [3.829, 8.399, 0.621], [1.961, 5.011, 7.674], [0.442, 7.881, 9.882], [9.103, 9.601, 7.1], [0.92, 1.692, 8.266], [4.559, 4.658, 5.676], [9.025, 3.583, 4.581], [7.152, 2.751, 1.865], [5.89, 9.907, 7.978]], "O": [[0.946, 6.694, 8.367], [8.342, 3.499, 0.439], [1.2, 4.363, 9.425], [3.337, 3.613, 7.016], [10.167, 0.941, 0.62], [4.506, 8.427, 9.445], [10.125, 4.99, 3.681], [7.092, 3.483, 3.836], [4.85, 5.184, 3.721], [10.165, 2.594, 9.301], [8.131, 1.659, 5.274], [8.239, 9.449, 2.743], [4.322, 2.669, 4.64], [0.13, 0.008, 3.001], [5.532, 8.366, 1.807], [10.65, 7.656, 3.559], [8.731, 4.673, 6.304], [2.275, 7.714, 4.638], [2.441, 1.185, 6.811], [10.595, 6.135, 0.253], [4.684, 2.078, 2.029], [8.882, 5.531, 8.803], [9.09, 2.313, 2.704], [2.191, 5.334, 2.439], [5.985, 4.439, 1.521], [5.86, 3.278, 6.611], [6.252, 5.694, 9.206], [5.334, 0.657, 6.59], [5.025, 2.974, 9.537], [9.379, 8.118, 8.748], [4.814, 0.463, 9.124], [2.503, 9.376, 2.014], [7.697, 6.669, 1.077], [0.056, 2.372, 4.472], [0.818, 3.239, 6.978], [0.711, 5.676, 6.076], [9.734, 10.27, 5.297], [3.349, 3.756, 0.708], [4.686, 8.592, 6.731], [0.469, 3.757, 1.1], [2.239, 2.253, 3.232], [6.698, 7.94, 8.125], [4.872, 10.486, 3.966], [0.238, 8.568, 6.584], [6.048, 5.931, 6.52], [2.113, 1.104, 1.093], [8.721, 7.597, 6.137], [7.707, 2.692, 8.584], [7.344, 9.126, 10.659], [4.522, 10.504, 0.953], [2.623, 1.847, 9.277], [10.13, 8.626, 0.86], [5.222, 7.654, 4.212], [10.179, 0.317, 8.134], [6.967, 0.903, 3.06], [2.129, 7.339, 0.218], [3.506, 6.116, 6.728], [7.159, 9.585, 6.099], [7.12, 1.137, 0.467], [2.383, 10.379, 4.582], [2.538, 4.43, 4.709], [1.334, 9.653, 9.924], [7.6, 6.921, 3.702], [3.526, 5.594, 9.252], [7.721, 10.59, 8.427], [4.418, 6.382, 0.965]], "Zr": [[1.928, 5.32, 0.391], [6.576, 10.118, 1.503], [6.103, 1.589, 4.888], [3.334, 0.418, 2.798], [0.707, 9.185, 4.74], [4.273, 1.944, 7.752], [7.733, 7.388, 9.802], [9.97, 6.5, 7.151], [8.63, 1.278, 9.677], [6.813, 7.667, 5.562], [1.941, 2.528, 5.363], [7.317, 4.339, 7.71]]}}, "structure_relaxed_by_dft": {"cubic_cell_side_angstrom": 10.644, "positions_angstrom": {"Hf": [[0.658, 9.99, 1.125], [3.731, 3.764, 2.791], [0.359, 2.112, 2.234], [8.711, 0.272, 3.812], [1.161, 5.934, 4.04], [4.779, 6.844, 7.978], [3.823, 8.822, 4.988], [9.175, 6.962, 2.205], [5.853, 6.47, 2.433], [9.61, 4.199, 10.112], [4.936, 4.713, 10.394], [3.812, 1.575, 0.089], [3.644, 8.334, 0.601], [1.956, 4.974, 7.608], [0.443, 7.742, 9.856], [9.079, 9.6, 6.953], [0.957, 1.587, 8.169], [4.6, 4.616, 5.623], [8.937, 3.621, 4.455], [7.014, 2.69, 1.914], [5.803, 9.782, 8.285]], "O": [[1.013, 6.747, 8.219], [8.23, 3.72, 0.747], [0.979, 4.504, 9.307], [3.344, 3.583, 6.952], [9.997, 0.775, 0.629], [4.442, 8.314, 9.354], [9.862, 5.268, 3.375], [7.056, 3.571, 3.765], [4.808, 5.214, 3.72], [10.251, 2.422, 9.391], [8.102, 1.775, 5.271], [8.155, 9.334, 2.584], [4.391, 2.632, 4.631], [0.075, 0.002, 3.044], [5.386, 8.344, 1.758], [0.013, 7.673, 3.411], [8.712, 4.669, 6.2], [2.25, 7.618, 4.614], [2.503, 1.142, 6.783], [10.216, 6.048, 0.401], [4.67, 2.027, 2.004], [8.82, 5.595, 8.685], [8.995, 2.123, 2.766], [2.145, 5.185, 2.457], [5.74, 4.355, 1.582], [5.877, 3.207, 6.665], [6.224, 5.676, 9.107], [5.389, 0.567, 6.749], [5.035, 2.908, 9.524], [9.357, 8.123, 8.671], [4.609, 0.43, 9.195], [2.422, 9.235, 2.134], [7.478, 6.686, 0.979], [0.19, 2.774, 4.302], [0.831, 3.162, 6.939], [0.693, 5.576, 5.974], [9.949, 10.519, 5.393], [3.295, 3.677, 0.683], [4.782, 8.601, 6.706], [0.364, 3.649, 1.049], [2.299, 2.2, 3.217], [6.722, 7.909, 7.941], [4.82, 10.391, 4.078], [0.208, 8.465, 6.441], [6.062, 5.905, 6.412], [1.997, 1.042, 1.129], [8.628, 7.607, 6.1], [7.959, 2.963, 8.823], [6.957, 9.173, 10.241], [4.387, 10.413, 1.003], [2.568, 1.997, 9.213], [9.975, 8.473, 0.831], [5.152, 7.637, 4.145], [10.168, 0.162, 8.226], [6.812, 0.874, 3.09], [2.011, 7.079, 0.327], [3.5, 6.1, 6.618], [7.422, 9.746, 5.403], [7.144, 1.115, 0.463], [2.374, 10.316, 4.611], [2.605, 4.413, 4.696], [1.555, 9.387, 10.063], [7.553, 6.836, 3.605], [3.503, 5.482, 9.112], [7.658, 10.614, 8.171], [4.349, 6.347, 0.914]], "Zr": [[1.804, 5.075, 0.43], [6.581, 9.981, 1.48], [6.104, 1.435, 5.029], [3.352, 0.378, 2.815], [0.713, 9.168, 4.618], [4.266, 1.94, 7.765], [7.696, 7.363, 9.668], [9.944, 6.531, 7.061], [8.665, 1.131, 9.627], [6.813, 7.749, 5.358], [2.02, 2.538, 5.319], [7.323, 4.358, 7.618]]}}, "run_times": ["melt and quench on the learned potential PET-MAD-S 1.6 (with VASP's single points, to correct its pressure), 5 runs (102 atoms): 7,560 to 8,184 s each on 4 vCPUs (AMD EPYC).", "r²SCAN+rVV10 relaxation in VASP, 6 runs (99 to 102 atoms): 311 to 1,099 s each on 16 vCPUs (AMD EPYC, Intel Xeon).", "r²SCAN response to a field in VASP, 4 runs (102 atoms): 1,179 to 2,175 s each on 16 vCPUs (AMD EPYC, Intel Xeon).", "r²SCAN+rVV10 force constants in VASP, 4 runs (102 atoms): 566 to 886 s each on 16 vCPUs (AMD EPYC).", "r²SCAN+rVV10 elastic constants in VASP, 6 runs (99 to 102 atoms): 871 to 1,364 s each on 16 vCPUs (AMD EPYC, Intel Xeon).", "HSE06 levels in VASP, 4 runs (102 atoms): 227 to 380 s each on 16 vCPUs (AMD EPYC).", "r²SCAN optical spectrum in VASP, 4 runs (102 atoms): 579 to 1,205 s each on 16 vCPUs (AMD EPYC, Intel Xeon).", "melt and quench on the learned potential PET-MAD-S 1.6 (99 atoms): 6,242 s on 4 vCPUs (AMD EPYC)."]}